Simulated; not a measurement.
{"formula": "Ba3La2UN6", "space_group": "C2/m", "property": "Bader charges", "method": {"name": "r²SCAN, with Bader's analysis of the density", "program": "our DFT code", "known_error": "In our tests on over 100 crystals, our DFT code's and VASP's mean charges of an element differed by 0.01 e in the median, and by about 0.3 e at most, in perchlorates, where our DFT code's match a calculation with all the electrons."}, "notes": ["A Bader charge is not an oxidation state: in a salt it's usually smaller, and in an alloy it also counts how the atoms share the space.", "Our own script averages the atoms' charges, and gives any maximum of the density on a bond between two like atoms of a non-metal or metalloid to those atoms.", "The values leave out spin–orbit coupling.", "The remaining notes are on the crystal's structure and ground state.", "In our tests against measurement, r²SCAN bound U₂N₃ too strongly, by 0.12 to 0.15 eV per atom, though it had UN's formation energy right.", "With spin–orbit coupling a gap in r²SCAN is usually too narrow, so it needn't be nearer the real one than the gap without."], "caution": "The crystal's structure or ground state is in some doubt; see the notes after the results.", "values": {"mean_charges_e": {"Ba": 1.32, "La": 1.85, "U": 2.46, "N": -1.69}, "mean_basin_volumes_Å3": {"Ba": 24.9, "La": 20.2, "U": 15.7, "N": 16.7}}, "structure": {"cell": {"a": 6.473, "b": 11.2, "c": 6.706, "beta": 108.18}, "sites": [["Ba", "2a", 0, 0, 0], ["Ba", "4g", 0, 0.3345, 0], ["La", "4h", 0, 0.1662, 0.5], ["U", "2d", 0, 0.5, 0.5], ["N", "4i", 0.2709, 0, 0.7067], ["N", "8j", 0.2075, 0.3569, 0.6893]], "relaxed_in": "r²SCAN", "starting_structure": "a calculated one from the Alexandria database"}, "ground_state": {"method": "r²SCAN", "program": "our DFT code", "energy_above_hull_meV_per_atom": 0, "magnetic_order": "none"}, "repeats": [{"of": "Bader's analysis", "report": ["The program critic2 divided VASP's r²SCAN density of our DFT code's structure among the atoms by Bader's method.", "Bader charges, in e, as each element's mean: Ba +1.32, La +1.83, U +2.45 and N −1.68."]}], "notes_on_the_results": {"notes": ["The remaining notes are on the crystal's structure and ground state.", "In r²SCAN, a gap as narrow as this crystal's is often half the real one, or less."]}, "run_times": {"this_property": ["Our DFT code, r²SCAN single point with Bader charges (12 atoms, 180 k-points): 34 s on 4 vCPUs (AMD EPYC)."]}}